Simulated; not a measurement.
{"formula": "LiCuScF6", "space_group": "P4_2nm", "property": "band gap", "method": {"name": "HSE06, without phonons or spin–orbit coupling", "program": "dft", "known_error": "In our tests on 44 magnetic insulators of 3d metals, HSE06 missed the measured gap, mostly an edge of absorption, by 0.7 eV on average, and was usually too wide."}, "notes": ["Whether the gap is direct is judged in the zone of the magnetic cell, which is twice as large as the crystal's primitive cell and folds its bands.", "Excitations within a partly filled d shell can absorb light far below this gap.", "The remaining notes are on the crystal's structure and ground state.", "r²SCAN can choose the wrong magnetic order, or give one to a crystal that really has none."], "structure": {"cell": {"a": 4.654, "c": 9.497}, "sites": [["Li", "2a", 0, 0, 0], ["Cu", "2a", 0, 0, 0.326], ["Sc", "2a", 0, 0, 0.6582], ["F", "4c", 0.2002, 0.2002, 0.4983], ["F", "4c", 0.1979, 0.1979, 0.1585], ["F", "4c", 0.2092, 0.2092, 0.8218]], "relaxed_in": "r²SCAN", "starting_structure": "a calculated one from the Alexandria database"}, "values": {"band_gap_eV": 4.54, "gap_type": "indirect, but nearly direct", "least_direct_gap_eV": 4.55, "sizes_of_the_largest_moments_within_atomic_spheres_μB": {"Cu": 0.85}}, "ground_state": {"method": "r²SCAN", "program": "dft", "energy_above_hull_meV_per_atom": 30, "band_gap_eV": 1.16, "magnetic_order": "antiferromagnetic"}, "run_times": {"this_property": ["HSE06 single point with band energies (36 atoms, 45 k-points, bands at 9 k-points, spin-polarised): 3.2 min on 32 vCPUs (Intel Xeon)."]}}